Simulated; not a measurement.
{"formula": "Y2MgPdO6", "space_group": "P2_1/c", "property": "Seebeck coefficient against doping and temperature", "of": {"carriers": "holes"}, "method": {"name": "Boltzmann equation at a constant relaxation time, on HSE06's bands with spin–orbit coupling, as our own script fitted them to its levels and r²SCAN's", "program": "The DFT code and BoltzTraP2 26.3.1", "known_error": "In our only tests with gaps over 1 eV in r²SCAN, on three oxides and TiCoSb, whose gaps reach 2.2 eV, it fell short of all 14 measured coefficients, typically by a third."}, "notes": ["BoltzTraP2 interpolated the bands from 169 k-points that symmetry leaves distinct, and misses further points near the edges by about 1 meV.", "Each mass is that of one parabolic band with as many holes and the same conductivity or Seebeck coefficient.", "The values without an axis are for grains of all orientations side by side. In so low a symmetry the axes are the conductivity's principal ones, which are found anew at each doping and temperature.", "While one sign of carrier conducts, the coefficient depends on how the relaxation time changes with energy, and not on its length. The second set of values has scattering in proportion to the density of states, which in doped crystals missed measurements by more, nearly always falling short, and sometimes had the wrong sign.", "Doping only moves the Fermi level in the static crystal's bands, which is crude at 10²¹ per cm³. Phonon drag and polarons are left out, and whether the crystal can be so doped or so heated isn't calculated.", "The remaining notes are on the crystal's structure and ground state.", "In our tests on compounds of Rh, Ir, Pd, Pt or Au with oxygen or a halogen, the gap in r²SCAN was typically 30 to 50% narrower than HSE06's, which may itself be too wide."], "caution": "Some of these results are doubtful; see the notes after them.", "values": {"net_doping_per_cm3": [1e+18, 1e+19, 1e+20, 1e+21], "seebeck_coefficient_microvolt_per_K": {"300 K": [661, 463, 274, 122], "600 K": [770, 571, 375, 188], "900 K": [819, 620, 423, 228]}, "seebeck_coefficient_with_scattering_by_density_of_states_microvolt_per_K": {"300 K": [570, 372, 184, 39], "600 K": [682, 484, 288, 110], "900 K": [748, 550, 353, 165]}, "seebeck_coefficient_by_axis_microvolt_per_K": {"best conducting": {"300 K": [655, 458, 268, 118], "600 K": [763, 564, 368, 182], "900 K": [813, 614, 416, 224]}, "second": {"300 K": [666, 469, 278, 118], "600 K": [764, 565, 368, 179], "900 K": [813, 615, 417, 223]}, "third": {"300 K": [662, 465, 277, 137], "600 K": [788, 590, 394, 208], "900 K": [834, 636, 438, 242]}}, "conductivity_over_relaxation_time_1e18_per_ohm_m_s": {"300 K": [0.0095, 0.094, 0.93, 8.2], "600 K": [0.0067, 0.067, 0.66, 5.9], "900 K": [0.0049, 0.049, 0.49, 4.5]}, "conductivity_over_relaxation_time_by_axis_1e18_per_ohm_m_s": {"best conducting": {"300 K": [0.011, 0.11, 1.1, 9.4], "600 K": [0.0077, 0.077, 0.76, 6.6], "900 K": [0.0055, 0.054, 0.54, 4.9]}, "second": {"300 K": [0.01, 0.1, 1.0, 9.3], "600 K": [0.0072, 0.072, 0.71, 6.3], "900 K": [0.0051, 0.051, 0.51, 4.6]}, "third": {"300 K": [0.0067, 0.067, 0.66, 5.9], "600 K": [0.0052, 0.052, 0.52, 4.8], "900 K": [0.0041, 0.041, 0.41, 3.9]}}, "fermi_level_below_the_valence_band_top_eV": {"300 K": [-0.13, -0.07, 0.0, 0.09], "600 K": [-0.33, -0.21, -0.09, 0.04], "900 K": [-0.57, -0.39, -0.21, -0.02]}, "conductivity_mass_in_electron_masses": {"300 K": [3.0, 3.0, 3.0, 3.4], "600 K": [4.2, 4.2, 4.3, 4.8], "900 K": [5.7, 5.7, 5.8, 6.3]}, "seebeck_mass_in_electron_masses": {"300 K": [3.7, 3.7, 3.8, 4.6], "600 K": [4.2, 4.2, 4.3, 4.3], "900 K": [4.1, 4.1, 4.1, 4.1]}, "highest_power_factor_over_relaxation_time_1e10_W_per_m_K2_s": {"300 K": 12, "600 K": 21, "900 K": 23}, "doping_at_that_power_factor_per_cm3": {"300 K": 9e+20, "600 K": 1e+21, "900 K": 1e+21}, "seebeck_coefficient_at_that_power_factor_microvolt_per_K": {"300 K": 131, "600 K": 188, "900 K": 228}, "gap_of_these_bands_eV": 3.45}, "structure": {"cell": {"a": 5.297, "b": 5.638, "c": 9.262, "beta": 124.62}, "sites": [["Y", "4e", 0.2697, 0.0723, 0.7491], ["Mg", "2a", 0, 0, 0], ["Pd", "2d", 0.5, 0, 0.5], ["O", "4e", 0.1364, 0.044, 0.2532], ["O", "4e", 0.2502, 0.6927, 0.0576], ["O", "4e", 0.3743, 0.1991, 0.06]], "relaxed_in": "r²SCAN", "starting_structure": "a calculated one from the Alexandria database"}, "ground_state": {"method": "r²SCAN", "program": "dft", "energy_above_hull_meV_per_atom": 10, "magnetic_order": "none"}, "notes_on_the_results": {"notes": ["The bands are r²SCAN's, corrected by a fit to HSE06's own levels at 53 k-points. Near the edges the fit misses a point that is left out of it by about 9 meV, on average.", "The bands have a gap of 3.45 eV, against a gap of 2.11 eV in r²SCAN with spin–orbit coupling.", "Within 0.3 eV of their top, the valence bands have maxima at the zone-boundary point k = (0.5, 0.5, −0.5) (one valley), at the zone-boundary point k = (0.5, 0, 0) (one valley, 0.07 eV lower), at the zone-boundary point k = (0.5, 0.5, −0.5) (one valley, 0.07 eV lower) and at Γ (one valley, 0.13 eV lower). Here k is in the reciprocal axes of the conventional cell. Valleys with a barrier of under 15 meV between them count as one.", "The highest power factor is sought among the dopings of 10¹⁷ to 10²¹ per cm³ that give the coefficient the carriers' own sign, and leave the Fermi level within 0.5 eV of the gap. At 600 and 900 K it is still rising at one of those limits."]}, "run_times": {"this_property": ["r²SCAN+SOC single point with band energies, 5 runs (20 atoms, 48 k-points): from 12 s (bands at 11 k-points) to 50 s (bands at 55 k-points) on 16 vCPUs, summing to 2.1 min.", "Gaussian-process model of a hybrid's correction to the bands, 4 runs: 1 to 3 s each on 4 vCPUs (Intel Xeon), summing to 8 s.", "HSE06+SOC single point with band energies, 6 runs (20 atoms, 24 k-points, light settings): from 51 s (bands at 6 k-points) to 2.5 min (bands at 9 k-points) on 32 vCPUs, summing to 11 min.", "BoltzTraP2, band interpolation and Boltzmann transport (20 atoms, 15 bands, 169 irreducible k-points): 5 s on 4 vCPUs (Intel Xeon).", "BoltzTraP2, band interpolation and search for valleys (20 atoms, 15 bands, 169 irreducible k-points): 2 s on 4 vCPUs (Intel Xeon).", "Together these used 6.3 vCPU-hours."]}}